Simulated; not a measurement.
{"formula": "Cs2HgBr2F2", "space_group": "I4/mmm", "property": "refractive index and optical absorption", "method": {"name": "r²SCAN+rVV10 by independent particles, moved to HSE06's gap, without excitons, local fields, phonons or spin–orbit coupling", "program": "dft", "known_error": "In our tests on 54 crystals with direct gaps over 1.2 eV, it missed the refractive index measured below the gap by 3% on average, while Abbe numbers were about a quarter too high, and absorption near the edge was often only half the measured."}, "notes": ["If p, d or f levels of Hg form a band edge, spin–orbit coupling mixes them, which can brighten a weak or forbidden transition, though not one that parity forbids, and can shrink the spread between polarisations.", "The onsets share the error of HSE06's gap. In our tests on 150 semiconductors to which it gave 1 to 4 eV, HSE06 missed the measured gap by 0.3 eV on average, and was up to about 1 eV too narrow in ionic ones.", "The remaining notes are on the crystal's structure and ground state.", "The gap of a halide in r²SCAN+rVV10 is typically 25 to 35% too narrow, by our tests."], "caution": "Some of these results are doubtful; see the notes after them.", "structure": {"cell": {"a": 4.959, "c": 16.231}, "sites": [["Cs", "4e", 0, 0, 0.385], ["Hg", "2a", 0, 0, 0], ["Br", "4e", 0, 0, 0.1606], ["F", "4c", 0, 0.5, 0]], "relaxed_in": "r²SCAN+rVV10", "starting_structure": "a calculated one, made by putting other elements into a structure from the Materials Project or the Crystallography Open Database and relaxing it with the learned potential PET-OMat"}, "values": {"refractive_index_at_long_wavelengths": 1.77, "electronic_permittivity": 3.14, "refractive_index_at_589_nm": 1.81, "refractive_index_at_589_nm_by_polarisation": {"across c": 1.75, "along c": 1.93}, "birefringence_at_long_wavelengths": 0.166, "birefringence_at_589_nm": 0.189, "abbe_number": 28, "onset_of_direct_absorption_at_1_per_μm_eV": 4.16, "onset_above_band_gap_eV": 0.78, "onset_of_direct_absorption_at_10_per_μm_eV": 4.64, "direct_absorption_at_589_nm_per_μm": 0, "efficiency_of_an_ideal_solar_cell_0.5_μm_thick_by_direct_absorption_percent": 0.0}, "ground_state": {"method": "r²SCAN+rVV10", "program": "dft", "energy_above_hull_meV_per_atom": 0, "magnetic_order": "none"}, "notes_on_the_results": {"notes": ["Every transition is moved up by 0.86 eV, which makes the least direct gap 4.06 eV, as in HSE06. The band gap in HSE06 is 3.38 eV, and without phonons nothing is absorbed between the two.", "The transition across r²SCAN+rVV10's least direct gap, at Γ, is weak: its Kane energy 2|p|²/m is 0.79 eV, as a mean over polarisations (1.2 across c and 0.00 along c). That is summed over the 2 transitions within about 0.03 eV of the lowest. The first transition at that point whose mean Kane energy is 1 eV or more lies 0.50 eV higher.", "Some polarisation reaches 1 per μm at 4.10 eV, and at 4.50 eV all of them do, a spread of 0.40 eV. By axis, it is first reached at 4.10 eV across c and 4.50 eV along c.", "Up to 11 eV, the mean ε₂, smoothed by 0.1 eV, has 5 peaks, of which the lowest in energy and the most prominent are 1.9 at 4.9 eV, 2.5 at 6.6 eV, 3.1 at 8.5 eV and 3.2 at 10.1 eV.", "Spin–orbit coupling, which is left out, narrows the least direct gap by 0.18 eV, and may move the onsets by as much."]}, "run_times": {"this_property": ["HSE06 single point with band energies (7 atoms, 75 k-points, bands at 3 k-points): 12 s on 16 vCPUs (Intel Xeon).", "r²SCAN+rVV10 single point with independent-particle optics (7 atoms, 100 k-points, 50-point k-mesh for the optics, 69 bands, k·p interpolation between the k-points): 37 s on 4 vCPUs (Intel Xeon).", "r²SCAN+rVV10 single point with independent-particle optics (7 atoms, 100 k-points, 1 k-point for the optics, 16 empty bands): 26 s on 4 vCPUs (Intel Xeon).", "Together these used 7.4 vCPU-minutes."]}}